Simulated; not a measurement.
{"formula": "Ga2AlAsTe3", "space_group": "Cm", "property": "piezoelectric response", "method": {"name": "r²SCAN+rVV10, from the Berry phases and stresses of strained cells, the Born charges and the vibrations at Γ, at 0 K, with the response to a field in r²SCAN", "program": "dft", "known_error": "In our tests of r²SCAN on three crystals like wurtzite, d₃₃ was 2 to 20% from the measured one, and a soft crystal's coefficients, or those whose electrons' and atoms' parts largely cancel, can be much further off."}, "notes": ["The coefficients are the independent ones of one domain, in Voigt's notation, with x along a and y in the plane of a and b. e is for a held strain, and d for a free crystal. Both change sign in the inverted crystal.", "The values leave out spin–orbit coupling."], "caution": "The crystal's structure or ground state is in some doubt; see the notes after the results.", "values": {"largest_longitudinal_e_C_per_m2": 0.25, "largest_longitudinal_d_pC_per_N": 3.3, "largest_shear_d_pC_per_N": 5.7, "size_of_hydrostatic_d_pC_per_N": 3.7, "largest_longitudinal_g_mV_m_per_N": 31.0, "largest_thickness_coupling_k2_percent": 0.7, "largest_shear_thickness_coupling_k2_percent": 0.9, "largest_clamped_film_e31f_C_per_m2": 0.12, "largest_harvesting_figure_GPa": 0.12, "e_C_per_m2": {"e11": -0.14, "e12": -0.13, "e13": 0.02, "e15": -0.15, "e24": -0.06, "e26": -0.04, "e31": -0.13, "e32": -0.13, "e33": -0.13, "e35": 0.02}, "d_pC_per_N": {"d11": -1.5, "d12": -0.9, "d13": 0.2, "d15": -5.4, "d24": -1.8, "d26": -1.6, "d31": -0.9, "d32": -1.0, "d33": -1.0, "d35": 0.5}, "elastic_constants_GPa": {"C11": 95.5, "C12": 13.4, "C13": 23.0, "C22": 95.1, "C23": 26.3, "C33": 79.0, "C44": 31.1, "C55": 26.3, "C66": 18.0, "C15": -3.2, "C25": 5.4, "C35": -10.8, "C46": 6.0}}, "structure": {"cell": {"a": 13.682, "b": 4.105, "c": 7.17, "beta": 99.07}, "sites": [["Ga", "2a", 0, 0, 0], ["Ga", "2a", 0.2523, 0, 0.7583], ["Al", "2a", 0.4989, 0, 0.5317], ["As", "2a", 0.0681, 0, 0.7024], ["Te", "2a", 0.311, 0, 0.4396], ["Te", "2a", 0.5772, 0, 0.2088], ["Te", "2a", 0.8075, 0, 0.9878]], "relaxed_in": "r²SCAN+rVV10", "starting_structure": "a calculated one, made by putting other elements into a structure from the Materials Project or the Crystallography Open Database and relaxing it with the learned potential PET-OMat"}, "ground_state": {"method": "r²SCAN+rVV10", "program": "dft", "energy_above_hull_meV_per_atom": 23, "magnetic_order": "none"}, "notes_on_the_results": {"notes": ["The longitudinal e is largest in size along (x, y, z) = (0.87, 0.00, 0.48), at −0.25 C/m². Of that, +0.35 comes from the electrons with the atoms held, and −0.60 from the atoms' shifts.", "A plate's most nearly longitudinal thickness vibration has a coupling k² of up to 0.7%, with the plate's normal along (x, y, z) = (0.78, 0.00, 0.63). Along it, the static permittivity with the cell held is 12.0, and the stiffness against stretching is 72 GPa. A shear thickness vibration's k² is up to 0.9%, with the normal along (x, y, z) = (−0.99, 0.00, 0.13). Its motion is along (x, y, z) = (0.14, 0.00, 0.99), with an e of 0.16 C/m² in size and a stiffness at zero field of 28.5 GPa. The static permittivity along that normal is 12.2.", "In a film that its substrate holds in the plane, the transverse coefficient e₃₁,f, which is the charge on its faces for a stretch in the plane, is up to 0.12 C/m² in size, with the film's normal along (x, y, z) = (0.64, 0.00, 0.77). With that normal, e₃₁,f is −0.12 C/m² for a stretch along (x, y, z) = (0.00, 1.00, 0.00), against +0.02 for one across that. Of the −0.12, −0.43 comes from the electrons with the atoms held, and +0.31 from the atoms' shifts. The harvesting figure e₃₁,f²/ε is up to 0.12 GPa, with the normal along (x, y, z) = (0.63, 0.00, 0.77), where the film's relative permittivity is 12.1.", "In size, the largest longitudinal d is 3.3 pC/N, along (x, y, z) = (0.87, 0.00, 0.49). The largest voltage coefficient g of a plate with electrodes on its faces, which is d over the free crystal's permittivity, both along its normal, is 31.0 mV m/N, along (x, y, z) = (0.87, 0.00, 0.50). The largest shear coefficient of any cut is 5.7 pC/N in size, with the field along (x, y, z) = (−0.99, 0.00, 0.14), and the shear in a plane that contains the field. The hydrostatic coefficient, which is the polarisation that an equal pressure on all sides gives, is 3.7 pC/N in size.", "The remaining notes are on the crystal's structure and ground state.", "In r²SCAN+rVV10, a gap as narrow as this crystal's is often half the real one, or less."]}, "run_times": {"this_property": ["r²SCAN+rVV10 finite-difference Γ-point phonons with their ground state (7 atoms, 192 k-points): 3.7 min on 16 vCPUs (Intel Xeon).", "r²SCAN DFPT permittivity and Born charges with their ground state (7 atoms, 192 k-points, further k-points of its own for the field's response): 2.4 min on 16 vCPUs (AMD EPYC).", "r²SCAN+rVV10 single point with Berry-phase polarisation, 9 runs (7 atoms, 847 k-points): 15 s to 1.8 min each on 16 vCPUs, summing to 6.7 min.", "Together these used 3.4 vCPU-hours."]}}